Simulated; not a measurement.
{"formula": "CsMnP6O18", "space_group": "P-1", "property": "effective masses", "method": {"name": "r²SCAN+U without spin–orbit coupling or phonons, as the bare bands' conductivity masses, averaged over each edge's carriers at 300 K", "program": "The DFT code and BoltzTraP2 26.3.1"}, "notes": ["A carrier's mass is the harmonic mean over directions.", "The distance to the next band is the least at one k-point, among the states within 0.1 eV of the edge.", "A density-of-states mass is that of one band with both spins which would hold as many carriers.", "The moments are held in their order, which a real crystal may have lost at 300 K. Another order, even of nearly the same energy, can halve or double a heavy mass.", "Values are capped at 50 mₑ. A heavier mass is only rough, and the interpolation's noise can make it far too light.", "These masses can depend strongly on the U, and with the same U two codes differed by a quarter in one of our tests. Real carriers in such a crystal may hop as small polarons, which are left out.", "Coordinates of k are in the reciprocal axes of the conventional cell.", "The remaining notes are on the crystal's structure and ground state.", "In our tests on oxides, the gap in r²SCAN with a U missed measured ones by 0.5 eV on average, and was about as often too wide as too narrow.", "r²SCAN+U can choose the wrong magnetic order, or give one to a crystal that really has none."], "caution": "Some of these results are doubtful; see the notes after them.", "values": {"electron_mass_mₑ": "over 50", "electron_masses_by_direction_mₑ": {"at 17° from [101]": "over 50", "at 27° from [110]": "over 50", "at 7° from [1−1−1]": "over 50"}, "electron_density_of_states_mass_mₑ": 13, "effective_density_of_conduction_states_at_300_K_per_cm3": 1.1e+21, "conduction_bottom_at": "zone-boundary point k = (0.5, 0, −0.5)", "distance_to_the_next_conduction_band_of_its_spin_eV": 0.0, "distance_to_the_conduction_bottom_of_the_other_spin_eV": 0.27, "hole_mass_mₑ": 44, "hole_masses_by_direction_mₑ": {"along b": 16, "at 20° from [101]": "over 50", "at 8° from [10−1]": "over 50"}, "hole_density_of_states_mass_mₑ": 10, "effective_density_of_valence_states_at_300_K_per_cm3": 8e+20, "valence_top_at": "Γ", "distance_to_the_next_valence_band_of_its_spin_eV": 0.0, "distance_to_the_valence_top_of_the_other_spin_eV": 0.17}, "structure": {"cell": {"a": 8.757, "b": 10.034, "c": 10.139, "alpha": 95.46, "beta": 102.16, "gamma": 107.3}, "sites": [["Cs", "2i", 0.0274, 0.7815, 0.0243], ["Mn", "2i", 0.0115, 0.7557, 0.4991], ["P", "2i", 0.21, 0.543, 0.4791], ["P", "2i", 0.2164, 0.0564, 0.4748], ["P", "2i", 0.2879, 0.7242, 0.7434], ["P", "2i", 0.2889, 0.2367, 0.7371], ["P", "2i", 0.3619, 0.1862, 0.2643], ["P", "2i", 0.3711, 0.6112, 0.262], ["O", "2i", 0.0707, 0.1079, 0.4273], ["O", "2i", 0.0832, 0.6127, 0.4242], ["O", "2i", 0.1329, 0.2702, 0.6731], ["O", "2i", 0.1475, 0.3837, 0.4431], ["O", "2i", 0.1627, 0.788, 0.6686], ["O", "2i", 0.1718, 0.8974, 0.4417], ["O", "2i", 0.2221, 0.0918, 0.1563], ["O", "2i", 0.268, 0.6852, 0.8748], ["O", "2i", 0.2689, 0.4704, 0.1709], ["O", "2i", 0.2745, 0.5867, 0.6371], ["O", "2i", 0.2925, 0.1048, 0.6331], ["O", "2i", 0.3048, 0.2077, 0.8761], ["O", "2i", 0.3209, 0.7311, 0.2194], ["O", "2i", 0.3612, 0.1235, 0.4103], ["O", "2i", 0.3635, 0.598, 0.4198], ["O", "2i", 0.3893, 0.3411, 0.3038], ["O", "2i", 0.4366, 0.3645, 0.7149], ["O", "2i", 0.4642, 0.8318, 0.7473]], "relaxed_in": "r²SCAN+U (U = 1.7 eV on Mn)", "starting_structure": "a calculated one from the Alexandria database"}, "ground_state": {"method": "r²SCAN+U", "program": "dft", "energy_above_hull_meV_per_atom": 62, "magnetic_order": "ferromagnetic"}, "notes_on_the_results": {"notes": ["Electrons, whose edge lies at the zone-boundary point k = (0.5, 0, −0.5): 110 mₑ at 17° from [101], 200 at 27° from [110] and 1300 at 7° from [1−1−1], with a harmonic mean of 200. Their density-of-states mass, that of one band with both spins which would hold as many carriers as all their valleys do, is 12.6 mₑ. At the edge's own wavevector, the next band of its spin lies 0.04 eV higher. Among the states within 0.1 eV of the edge, that vertical distance falls to zero. The other spin's edge lies about 0.27 eV higher.", "The valence band comes within 0.02 eV of its top at the zone-boundary point k = (0.5, 0, −0.5) too.", "Holes, whose edge lies at Γ: 15.8 mₑ along b, 210 at 20° from [101] and 1300 at 8° from [10−1], with a harmonic mean of 43.5. Their band comes within 0.02 eV of that edge at the zone-boundary point k = (0.5, 0, −0.5), where the gap counts as direct. Their density-of-states mass, that of one band with both spins which would hold as many carriers as all their valleys do, is 10.1 mₑ. At the edge's own wavevector, the next band of its spin lies 0.04 eV lower. Among the states within 0.1 eV of the edge, that vertical distance falls to zero. The other spin's edge lies about 0.17 eV lower.", "The gap of these bands, 1.24 eV, is well under HSE06's, 2.18, but HSE06 can overstate the gaps of such compounds, so either may be the nearer.", "A check of the slopes at some points suggests that the interpolation makes the electrons about 10% too heavy.", "The remaining notes are on the crystal's structure and ground state.", "The crystal's relaxation began in space group P-1 with 26 atoms in the primitive cell, and didn't keep that symmetry."], "on_the_method": {"known_error": "We have no test on magnets or on bands as narrow as its electrons' and holes', whose masses depend strongly on the functional and the U, and whose real carriers often hop as small polarons."}}, "run_times": {"this_property": ["r²SCAN+U single point with band energies, 7 runs (52 atoms, 60 k-points, spin-polarised): from 35 s (bands at 1 k-point) to 6.2 min (bands at 160 k-points) on 16 vCPUs, summing to 22 min.", "BoltzTraP2, band interpolation and Boltzmann transport (52 atoms, 20 bands, 56 irreducible k-points): 4 s on 4 vCPUs (Intel Xeon).", "Together these used 6.0 vCPU-hours."]}}